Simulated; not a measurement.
{"material": "amorphous SiO₂/largely crystalline HfO₂ with an oxide layer of 50% Pr and 50% Zr", "family": "dipole layers between amorphous silica and largely crystalline hafnia", "design": {"dopant": "Zr", "codopant": "Pr", "share": 50}, "added_cations_1e14_per_cm2": {"Pr": 3.63, "Zr": 3.63}, "method": "Learned potentials made this structure. NEP89 quenched the two films, and PET-MAD relaxed them, and then, with every mass set to 25 u, melted the middle of the stack at 5000 K, held it at 3200 K for 4.5 ps, cooled it to 1400 K in 9 ps and then to 100 K, and relaxed it. r²SCAN in our DFT code at 500 eV (PAW, Γ point, dipole correction) then relaxed it for up to 12 steps, towards 0.12 eV/Å. Atoms tagged 0 stayed where the potentials put them, and those tagged 2 moved as one body. The undoped stacks' and crystalline oxides' values were calculated beforehand in our DFT code, with the same PAW files. A threshold shift is the vacuum step of a blank, which is the same stack with a layer of HfO₂, less this stack's. The learned potential is poor for open 4f shells, so it melted La in place of Pr, and only the DFT relaxation tells the two apart. There Pr is trivalent, with its 4f electrons held in the core, so their levels are left out of the gap.", "check_against_measurements": "This method missed its check: for six elements, differences between mean shifts were 0.32 V off, where 0.25 was allowed and predicting no change gives 0.44. That supports a large change's direction, and not its size. The other quantities are unchecked. No measured shift was compared for Pr. No measured shift was compared for Zr.", "limits": "There is no silicon channel, gate metal or fixed charge, and the layer was put at the interface by hand. The potentials have no explicit long-range electrostatics. PET-MAD's energies favour large dipoles more than r²SCAN's do, so it probably exaggerates differences between layers. The slab's free faces can set its gap. The melt's height is fixed by an assumed volume for each oxide, which the added thickness mostly repeats.", "note": "This is one small glass. Its step scatters from glass to glass by 0.6 to 1.2 V, depending on the layer, so only the mean of many is a prediction. A state's shares are as our DFT code divides it among the atoms, and another division would give other shares.", "caution": "Some of these results are doubtful; see the notes after them.", "zero_of_the_shifts": "The blank only adds HfO₂ to HfO₂, which should shift nothing, yet its vacuum step lies 0.26 ± 0.05 V from that of the stack with no layer, for an unknown cause. So the zero of these shifts is unsure by about that much, and those from the blank were mostly more negative than the measured ones.", "threshold_shift_of_all_cells_V": {"mean": -0.477, "standard_error": 0.066, "cells": 127, "mean_from_the_stack_with_no_layer": -0.214}, "r2SCAN": {"vacuum_step_hafnia_less_silica_eV": -0.802, "slab_gap_eV": 4.09, "highest_filled_state_shares": {"O": 0.95, "Si": 0.0, "Hf": 0.05, "Pr": 0.01, "Zr": 0.0}, "lowest_empty_state_shares": {"O": 0.39, "Si": 0.0, "Hf": 0.48, "Pr": 0.0, "Zr": 0.12}, "threshold_shift_V": -0.975, "largest_force_left_eV_per_angstrom": 0.061, "dopants": {"Pr": {"effective_coordination_number": 5.8, "oxygen_bond_angstrom": 2.403, "share_of_its_oxygens_on_Si": 0.38, "share_of_its_oxygens_on_Hf": 0.86}, "Zr": {"effective_coordination_number": 4.88, "oxygen_bond_angstrom": 2.054, "share_of_its_oxygens_on_Si": 0.22, "share_of_its_oxygens_on_Hf": 0.78}}, "Si_O_Si_bridges": 39, "oxygens_on_one_Si": 18, "O_O_bonds": 0}, "structure_from_the_learned_potentials": {"cell_angstrom": [10.5, 10.5, 30.0], "elements": "O O Si O Si Si Si O O O O Si O O O O O O O Si O Si O Si O Si Si O O Si O Si O O O O O Si O O Si O Si Si O O Si O O O O Si Si O O O Si O Si O O O O O O O O Si O Si Si O O O O O Hf O O Hf Hf Hf O O Hf O O O O O Hf O O Hf Hf Hf Hf O O O O O Hf O Hf O O O Hf O O O O O O O Hf Hf Hf Hf Hf O Hf Hf O O O O O O Hf O O Hf O O O Hf O O Hf O O O Pr Zr Zr O O Pr O O O O O O Pr Pr O Zr O O O O O Zr", "tags": "1010111001001001011010101001001001000011101110100000010011100111011000101121211111112112222112121211112112212112222211111121211111112111122111111111111111111111111111", "positions_angstrom": [[3.358, 1.549, 10.225], [4.858, 1.587, 7.778], [4.998, 6.885, 9.667], [4.294, 5.002, 6.856], [9.257, 0.596, 14.036], [2.783, 0.307, 11.201], [4.404, 5.916, 14.719], [9.667, 4.363, 6.261], [8.791, 8.791, 8.404], [8.872, 4.537, 13.744], [9.619, 6.216, 7.924], [8.195, 3.984, 6.882], [4.274, 5.919, 10.696], [8.882, 0.385, 5.31], [7.023, 5.058, 6.526], [7.819, 2.972, 10.935], [2.601, 3.229, 6.045], [5.035, 2.968, 11.906], [9.591, 4.977, 10.524], [2.325, 1.642, 6.146], [7.648, 0.288, 13.675], [7.65, 1.052, 6.155], [0.724, 5.968, 14.269], [9.894, 7.629, 8.661], [2.976, 0.51, 12.781], [5.708, 5.776, 7.113], [1.197, 8.036, 6.385], [1.265, 5.988, 11.786], [0.794, 8.129, 7.982], [0.125, 5.529, 6.83], [5.821, 8.103, 10.382], [8.999, 10.402, 8.41], [2.305, 1.253, 7.749], [3.259, 5.67, 13.474], [0.942, 1.291, 5.403], [7.701, 0.554, 7.707], [5.988, 5.991, 8.701], [3.509, 1.893, 8.656], [6.799, 7.496, 18.596], [3.709, 9.541, 10.79], [1.888, 6.562, 13.249], [0.524, 9.231, 5.532], [5.284, 9.346, 11.3], [6.261, 6.06, 18.003], [9.887, 9.793, 14.757], [8.339, 3.732, 8.478], [9.607, 5.939, 13.93], [3.242, 3.494, 8.665], [4.696, 9.592, 7.222], [5.389, 7.23, 6.452], [7.774, 2.646, 6.103], [4.857, 0.524, 6.52], [4.173, 8.086, 7.129], [10.292, 2.558, 10.286], [3.883, 7.493, 8.623], [3.593, 0.827, 5.537], [8.978, 3.558, 10.009], [0.757, 7.745, 16.541], [10.218, 6.266, 11.242], [1.544, 5.079, 7.49], [6.196, 0.616, 5.622], [9.845, 1.022, 12.531], [1.169, 4.308, 16.645], [10.177, 7.493, 10.224], [0.556, 6.672, 5.764], [9.203, 0.285, 9.973], [4.505, 7.546, 15.064], [10.387, 0.167, 5.89], [2.803, 8.039, 6.269], [2.924, 4.26, 7.26], [10.266, 1.042, 10.951], [10.269, 0.291, 7.5], [5.059, 2.736, 21.263], [8.474, 0.982, 21.844], [6.094, 4.484, 22.867], [6.709, 5.994, 16.456], [1.82, 6.23, 23.844], [5.039, 6.224, 21.381], [6.743, 2.928, 16.53], [3.001, 4.441, 17.78], [10.485, 5.93, 16.846], [10.379, 2.534, 16.877], [5.28, 8.9, 12.884], [8.493, 8.143, 21.888], [9.505, 0.981, 23.621], [4.876, 0.529, 15.058], [0.297, 0.848, 20.351], [6.093, 0.983, 22.874], [8.291, 2.731, 23.968], [3.149, 7.982, 23.805], [6.982, 6.236, 22.248], [6.087, 0.232, 11.185], [9.101, 8.803, 17.954], [1.82, 9.727, 23.847], [4.082, 7.983, 21.92], [6.983, 2.732, 22.249], [1.403, 2.688, 20.176], [8.289, 6.226, 23.964], [7.908, 6.238, 20.502], [0.394, 4.536, 20.597], [9.134, 1.772, 15.183], [4.372, 2.905, 17.935], [9.507, 4.482, 23.608], [9.625, 0.766, 17.771], [3.576, 9.5, 14.033], [3.145, 0.98, 23.794], [0.068, 2.724, 22.905], [2.941, 7.998, 20.108], [6.983, 9.734, 22.252], [7.569, 2.72, 20.189], [2.568, 6.211, 21.974], [8.288, 9.728, 23.974], [0.067, 6.229, 22.908], [0.067, 9.727, 22.917], [6.092, 7.983, 22.875], [0.78, 4.477, 24.681], [4.044, 4.479, 21.879], [4.062, 0.979, 21.915], [0.117, 9.693, 16.69], [8.889, 4.518, 19.891], [7.461, 4.39, 15.214], [9.138, 4.281, 16.485], [9.505, 7.982, 23.617], [8.856, 7.88, 19.725], [3.147, 4.483, 23.793], [1.685, 9.727, 18.194], [2.929, 0.955, 20.136], [2.621, 9.722, 22.025], [6.776, 2.733, 14.041], [4.673, 5.891, 18.249], [6.726, 9.485, 18.084], [5.066, 9.736, 21.354], [0.78, 0.982, 24.69], [8.843, 1.074, 19.647], [9.718, 6.088, 18.743], [2.693, 9.534, 15.751], [8.491, 4.321, 21.895], [1.819, 2.729, 23.842], [0.778, 7.976, 24.689], [7.728, 9.718, 20.05], [1.662, 9.756, 20.161], [6.983, 1.016, 18.322], [1.844, 6.108, 18.268], [2.557, 2.738, 21.973], [3.2, 0.875, 17.155], [6.636, 1.954, 12.142], [6.232, 2.869, 18.469], [2.94, 4.417, 20.005], [1.094, 1.105, 16.183], [6.93, 7.989, 14.578], [4.787, 9.588, 17.941], [3.702, 5.178, 15.972], [1.206, 0.306, 10.804], [9.391, 6.781, 12.544], [1.822, 2.66, 18.266], [5.87, 5.481, 14.169], [3.344, 4.114, 11.373], [3.225, 7.866, 17.347], [0.314, 8.065, 20.326], [6.711, 1.158, 15.389], [9.803, 2.912, 18.971], [7.078, 9.659, 16.131], [7.033, 4.745, 18.691], [2.24, 8.1, 13.3], [8.927, 6.664, 15.202], [1.449, 6.283, 20.214]]}, "structure_after_r2SCAN": {"cell_angstrom": [10.5, 10.5, 30.0], "elements": "O O Si O Si Si Si O O O O Si O O O O O O O Si O Si O Si O Si Si O O Si O Si O O O O O Si O O Si O Si Si O O Si O O O O Si Si O O O Si O Si O O O O O O O O Si O Si Si O O O O O Hf O O Hf Hf Hf O O Hf O O O O O Hf O O Hf Hf Hf Hf O O O O O Hf O Hf O O O Hf O O O O O O O Hf Hf Hf Hf Hf O Hf Hf O O O O O O Hf O O Hf O O O Hf O O Hf O O O Pr Zr Zr O O Pr O O O O O O Pr Pr O Zr O O O O O Zr", "tags": "1010111001001001011010101001001001000011101110100000010011100111011000101121211111112112222112121211112112212112222211111121211111112111122111111111111111111111111111", "positions_angstrom": [[3.265, 1.509, 10.201], [4.858, 1.587, 7.778], [4.956, 6.834, 9.67], [4.294, 5.002, 6.856], [8.946, 0.566, 13.96], [2.654, 0.268, 11.156], [4.116, 5.798, 14.635], [9.667, 4.363, 6.261], [8.791, 8.791, 8.404], [8.582, 4.473, 13.638], [9.619, 6.216, 7.924], [8.195, 3.984, 6.882], [4.176, 5.859, 10.638], [8.882, 0.385, 5.31], [7.023, 5.058, 6.526], [7.678, 2.896, 10.878], [2.601, 3.229, 6.045], [4.869, 2.935, 11.788], [9.361, 4.992, 10.504], [2.325, 1.642, 6.146], [7.344, 0.307, 13.577], [7.65, 1.052, 6.155], [0.451, 5.878, 14.18], [9.894, 7.629, 8.661], [2.812, 0.443, 12.74], [5.708, 5.776, 7.113], [1.197, 8.036, 6.385], [1.059, 5.889, 11.721], [0.794, 8.129, 7.982], [0.125, 5.529, 6.83], [5.727, 8.039, 10.451], [8.999, 10.402, 8.41], [2.305, 1.253, 7.749], [2.998, 5.575, 13.372], [0.942, 1.291, 5.403], [7.701, 0.554, 7.707], [5.988, 5.991, 8.701], [3.509, 1.893, 8.656], [6.42, 7.394, 18.452], [3.543, 9.471, 10.755], [1.632, 6.476, 13.182], [0.524, 9.231, 5.532], [5.105, 9.281, 11.311], [5.868, 5.967, 17.86], [9.498, 9.725, 14.663], [8.339, 3.732, 8.478], [9.334, 5.862, 13.838], [3.242, 3.494, 8.665], [4.696, 9.592, 7.222], [5.389, 7.23, 6.452], [7.774, 2.646, 6.103], [4.857, 0.524, 6.52], [4.173, 8.086, 7.129], [10.197, 2.585, 10.341], [3.883, 7.493, 8.623], [3.593, 0.827, 5.537], [8.857, 3.533, 10.025], [0.418, 7.645, 16.413], [10.03, 6.248, 11.206], [1.544, 5.079, 7.49], [6.196, 0.616, 5.622], [9.648, 0.999, 12.513], [0.824, 4.204, 16.463], [10.118, 7.496, 10.227], [0.556, 6.672, 5.764], [9.111, 0.306, 9.962], [4.157, 7.415, 15.038], [10.387, 0.167, 5.89], [2.803, 8.039, 6.269], [2.924, 4.26, 7.26], [10.141, 1.052, 10.964], [10.269, 0.291, 7.5], [4.666, 2.612, 21.061], [8.072, 0.862, 21.672], [5.689, 4.359, 22.688], [6.377, 5.915, 16.328], [1.414, 6.105, 23.665], [4.644, 6.098, 21.192], [6.385, 2.869, 16.429], [2.633, 4.317, 17.61], [10.151, 5.83, 16.732], [10.045, 2.432, 16.751], [5.058, 8.84, 12.896], [8.086, 8.033, 21.713], [9.099, 0.856, 23.443], [4.505, 0.495, 15.073], [-0.101, 0.72, 20.202], [5.687, 0.858, 22.696], [7.885, 2.606, 23.79], [2.744, 7.857, 23.627], [6.577, 6.111, 22.07], [5.877, 0.176, 11.151], [8.749, 8.691, 17.81], [1.414, 9.602, 23.669], [3.682, 7.853, 21.744], [6.578, 2.607, 22.071], [1.007, 2.564, 20.019], [7.883, 6.1, 23.786], [7.523, 6.122, 20.344], [0.005, 4.41, 20.464], [8.822, 1.756, 15.083], [3.978, 2.776, 17.784], [9.101, 4.357, 23.43], [9.257, 0.66, 17.622], [3.298, 9.412, 14.006], [2.74, 0.854, 23.616], [-0.337, 2.598, 22.727], [2.534, 7.861, 19.933], [6.578, 9.608, 22.074], [7.177, 2.588, 20.017], [2.175, 6.086, 21.805], [7.883, 9.602, 23.796], [-0.338, 6.104, 22.73], [-0.339, 9.602, 22.738], [5.687, 7.858, 22.697], [0.374, 4.352, 24.503], [3.642, 4.357, 21.702], [3.66, 0.854, 21.737], [-0.231, 9.588, 16.564], [8.507, 4.408, 19.729], [7.15, 4.284, 15.112], [8.78, 4.206, 16.423], [9.1, 7.857, 23.439], [8.469, 7.771, 19.559], [2.742, 4.358, 23.615], [1.306, 9.616, 18.072], [2.534, 0.832, 19.956], [2.236, 9.598, 21.855], [6.435, 2.667, 13.982], [4.273, 5.825, 18.072], [6.284, 9.389, 17.959], [4.667, 9.608, 21.168], [0.374, 0.857, 24.512], [8.461, 0.96, 19.477], [9.374, 5.989, 18.638], [2.323, 9.434, 15.654], [8.081, 4.196, 21.719], [1.413, 2.603, 23.663], [0.373, 7.851, 24.51], [7.32, 9.619, 19.883], [1.244, 9.626, 20.031], [6.587, 0.912, 18.094], [1.452, 5.974, 18.106], [2.168, 2.611, 21.802], [2.824, 0.752, 17.103], [6.44, 1.906, 12.067], [5.827, 2.766, 18.346], [2.549, 4.302, 19.838], [0.739, 0.995, 16.05], [6.602, 7.791, 14.533], [4.362, 9.473, 17.853], [3.426, 4.946, 15.81], [1.077, 0.323, 10.784], [9.173, 6.76, 12.483], [1.42, 2.552, 18.111], [5.59, 5.438, 14.047], [3.148, 4.097, 11.306], [2.812, 7.771, 17.266], [-0.079, 7.958, 20.188], [6.354, 1.069, 15.331], [9.428, 2.789, 18.849], [6.65, 9.525, 16.009], [6.609, 4.647, 18.561], [1.984, 8.014, 13.216], [8.64, 6.574, 15.107], [1.043, 6.159, 20.05]]}, "notes_on_the_results": {"known_limit": "Where our DFT code holds a lanthanide's 4f shell in the core, it uses pslibrary's PAW files with an added f projector. That projector was set by agreement with VASP, so a repeat in VASP isn't wholly independent. "}, "run_times": ["melt and quench of 2 cells with the learned potential PET-MAD, 64 runs (166 atoms): 2,256 to 5,454 s each on 4 vCPUs (AMD EPYC, Intel Xeon).", "r²SCAN relaxation in our DFT code, 128 runs (166 atoms): 138 to 1,035 s each on 16 vCPUs (AMD EPYC, Intel Xeon).", "HSE06 single point in our DFT code, 4 runs (166 atoms): 427 to 1,024 s each on 16 vCPUs (AMD EPYC, Intel Xeon)."]}